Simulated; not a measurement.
{"reaction": "RhCp(cod) → RhCp + cod", "what": "Loss of cod from (1,5-cyclooctadiene)(cyclopentadienyl)rhodium as a neutral molecule, in the gas", "ligands": {"Cp": "cyclopentadienyl", "cod": "1,5-cyclooctadiene"}, "about": "Each species is calculated as one uncharged molecule in vacuum, in its lowest form found, whatever its form in a real solid, liquid or vapour. Molecules are chosen to fill series, and some have never been made.", "series": ["Loss of cod from MCp(cod) as a neutral molecule, in the gas", "Loss of L from RhCpL as a neutral molecule, in the gas", "Loss of cod from Rh(cod)Z as a neutral molecule, in the gas"], "method": {"program": "The DFT code, in Gaussian basis sets, with all electrons and scalar relativity (X2C).", "structures": "Shapes, conformers and spins were searched with the learned potential OrbMol-v2. The lowest few of each spin were then relaxed in PBE0-D3(BJ), which also gave the harmonic vibrations. That used x2c-TZVPPall on C and H, and the energies' basis on other atoms.", "energies": "Single points on those structures, each with a search for lower electronic states, in x2c-TZVPPall (quadruple zeta from K on) with added diffuse functions, and with no counterpoise correction. Open shells are unrestricted, and so is a singlet where that lowers it. Each species has the spin that is lowest in ωB97M-V, which is the main method. ωB97M(2) is a double hybrid. Its second-order term can fail badly for a partly filled d shell, above all in the first row.", "CCSD(T)": "On restricted Hartree–Fock orbitals, in x2c-TZVPPall, plus MP2's change on going to x2c-QZVPPall with added diffuse functions. Hf to Hg instead have cc-pwCVTZ-PP and cc-pwCVQZ-PP, with core potentials. The valence is correlated, with any shells just under it, and the rest is frozen. It isn't extrapolated to a complete basis.", "thermal_terms": "An ideal gas at 1 bar, of rigid rotors with PBE0-D3(BJ)'s unscaled harmonic vibrations. The entropy of modes under about 100 cm⁻¹ is damped by Grimme's formula. Only one conformer counts, so entropies and free energies of floppy molecules are rough. All the methods share these terms, and the spin–orbit shift.", "charges_and_bond_orders": "Intrinsic charges and spin populations come from the DFT code's own form of intrinsic atomic orbitals, and bond orders are Wiberg–Mayer indices in similar orbitals.", "spin_orbit_coupling": "Its shift is that of self-consistent two-component PBE0, in a triple-zeta basis with spin–orbit core potentials on heavy atoms. A light degenerate radical has its first-order lowering instead, and a free F, Cl or Br atom has its hydride's shift plus that lowering (an atom's from the DFT code's built-in PBE atom)."}, "check_against_measurements": "This reaction counts as unchecked, as the check had too few cases like it. On 25 measured binding enthalpies of neutral ligands (mostly CO on transition metals, and amines and ethers on group 13), ωB97M-V is off by a mean of 13 kJ/mol (12%), and misses the marks that were set beforehand.", "check_of_the_search": "Of 139 random reactions that were searched again, with 2.5 times the effort and other random starts, 0 of 263 species and 2 of 32 saddles came out over 4 kJ/mol lower. The largest fall in a barrier was 41 kJ/mol (13%). The reaction enthalpies moved by a mean of 0.1 kJ/mol (0.04%). That leaves out 1 whose repeat hadn't ended.", "doubts": ["Some of these results are doubtful; see the notes after them."], "products_less_reactants": {"enthalpy_at_298_K_kJ_per_mol": {"ωB97M-V": 332.6, "PBE0-D3(BJ)": 353.8, "r²SCAN-D4": 382.0, "ωB97M(2)": 398.8, "CCSD(T)": 387.7}, "agreement": "The 5 values agree on its sign. They span 66 kJ/mol, or 20% of ωB97M-V's.", "its_parts_kJ_per_mol": {"ωB97M-V electronic energy": 340.6, "spin–orbit shift": -0.9, "PBE0-D3(BJ) zero-point energy": -10.6, "heating to 298 K": 3.5}, "PBE0-D3(BJ)_entropy_at_298_K_J_per_mol_K": 203, "ωB97M-V_Gibbs_energy_at_1_bar_kJ_per_mol": {"298 K": 272, "500 K": 230, "700 K": 189}, "D3(BJ)_dispersion's_part_of_PBE0's_value_kJ_per_mol": 29.2}, "the_broken_bond_in_PBE0-D3(BJ)": {"ligand": "cod", "binds": "by 4 of its 4 possible donor atoms", "distances_Å": {"Rh–C": [2.097, 2.098, 2.104, 2.111]}, "sum_of_those_bonds'_orders": 2.04, "ligand's_intrinsic_charge_e": -0.32, "ligand's_Bader_charge_e": -0.21, "electronic_energy_to_part_the_unrelaxed_fragments_kJ_per_mol": 498, "their_relaxation_afterwards_kJ_per_mol": {"the rest": -4, "the ligand": -130}}, "ceilings_on_the_rate": {"method": "A rough ceiling, as no path was searched: the equilibrium constant, times the rate at which the two products would rejoin if every collision of hard spheres 5 Å across did so, and at most kT/h. A barrier to rejoining, a change of spin or the need to line up makes the real rate lower, perhaps by powers of ten. It's the forward rate alone, in the high-pressure limit, so a small molecule at a reactor's pressure can be far slower, and a surface far faster. The rates aren't checked against measurements, and an error of 10 kJ/mol changes one 8-fold at 300 °C. The methods share their entropies, whose error can be tenfold too, and isn't in the spread.", "200 °C": {"log10_of_the_rate_per_s": {"ωB97M-V": -16.3, "PBE0-D3(BJ)": -18.7, "r²SCAN-D4": -21.8, "ωB97M(2)": -23.6, "CCSD(T)": -22.4}, "spread_across_methods_in_powers_of_ten": 7.3, "in_ωB97M-V": {"set_by": "the products' parting", "ΔH_kJ_per_mol": 331, "log10_of_the_prefactor_of_exp(−ΔH/RT)_per_s": 20.3}}, "300 °C": {"log10_of_the_rate_per_s": {"ωB97M-V": -9.9, "PBE0-D3(BJ)": -11.9, "r²SCAN-D4": -14.4, "ωB97M(2)": -16.0, "CCSD(T)": -15.0}, "spread_across_methods_in_powers_of_ten": 6.0, "in_ωB97M-V": {"set_by": "the products' parting", "ΔH_kJ_per_mol": 330, "log10_of_the_prefactor_of_exp(−ΔH/RT)_per_s": 20.1}}, "400 °C": {"log10_of_the_rate_per_s": {"ωB97M-V": -5.5, "PBE0-D3(BJ)": -7.1, "r²SCAN-D4": -9.3, "ωB97M(2)": -10.6, "CCSD(T)": -9.8}, "spread_across_methods_in_powers_of_ten": 5.1, "in_ωB97M-V": {"set_by": "the products' parting", "ΔH_kJ_per_mol": 329, "log10_of_the_prefactor_of_exp(−ΔH/RT)_per_s": 20.0}}}, "species": [{"species": "RhCp(cod)", "name": "(1,5-cyclooctadiene)(cyclopentadienyl)rhodium", "formula": "C13H17Rh", "spin": "singlet", "spins_tried": ["singlet", "triplet"], "starts_relaxed": {"by the learned potential": 54, "by DFT, until clearly higher": 4}, "in_PBE0-D3(BJ)": {"bonds_to_the_centre": [{"ligand": "Cp", "count": 1, "binds": "by 5 of its 5 possible donor atoms", "distances_Å": {"Rh–C": [2.209, 2.234, 2.256, 2.276, 2.283]}, "sum_of_those_bonds'_orders": 1.06, "ligand's_intrinsic_charge_e": -0.4}, {"ligand": "cod", "count": 1, "binds": "by 4 of its 4 possible donor atoms", "distances_Å": {"Rh–C": [2.097, 2.098, 2.104, 2.111]}, "sum_of_those_bonds'_orders": 2.04, "ligand's_intrinsic_charge_e": -0.32}], "angles_degrees": {"Cp–Rh–cod": [179]}, "centre's_charge_e": {"intrinsic": 0.72, "Bader": 0.48}, "dipole_moment_D": 0.09, "highest_filled_level_eV": -5.48, "orbital_gap_eV": 5.19, "zero_point_energy_kJ_per_mol": 702.2, "entropy_at_298_K_J_per_mol_K": 459, "strongest_harmonic_infrared_bands_[cm⁻¹,km/mol]": [[801, 80], [3004, 135], [3061, 102], [3096, 57], [3151, 68]], "atoms_Å": "Rh 0.000 0.000 0.000; C 1.344 -1.582 -0.951; C 0.639 -2.134 0.165; C 1.062 -1.471 1.342; C 1.952 -0.440 0.937; C 2.159 -0.544 -0.475; H 1.249 -1.901 -1.977; H -0.056 -2.958 0.118; H 0.746 -1.686 2.349; H 2.449 0.258 1.593; H 2.807 0.083 -1.068; C -2.108 1.855 1.219; C -2.811 0.530 0.933; C -2.076 -0.290 -0.097; C -1.618 0.205 -1.340; C -1.869 1.627 -1.805; C -0.701 2.545 -1.454; C 0.022 2.086 -0.212; C -0.610 1.745 1.006; H -2.305 2.163 2.247; H -2.507 2.653 0.588; H -3.855 0.690 0.632; H -2.846 -0.058 1.853; H -2.286 -1.355 -0.047; H -1.499 -0.525 -2.135; H -2.800 1.995 -1.367; H -2.030 1.631 -2.886; H 0.019 2.533 -2.275; H -1.030 3.588 -1.351; H 1.050 2.434 -0.143; H -0.009 1.845 1.905"}}, {"species": "RhCp", "name": "(cyclopentadienyl)rhodium", "formula": "C5H5Rh", "spin": "triplet", "⟨S²⟩_in_ωB97M-V": 2.005, "spins_tried": ["singlet", "triplet", "quintet"], "electronic_energies_of_other_low_spins_over_this_one_kJ_per_mol": {"broken-symmetry singlet (a mixture of spins, with ⟨S²⟩ = 1.01 in ωB97M-V)": {"ωB97M-V": 24.6, "PBE0-D3(BJ)": 25.8, "r²SCAN-D4": 23.4, "ωB97M(2)": 23.0}}, "starts_relaxed": {"by the learned potential": 58, "by DFT, until clearly higher": 3}, "in_PBE0-D3(BJ)": {"bonds_to_the_centre": [{"ligand": "Cp", "count": 1, "binds": "by 5 of its 5 possible donor atoms", "distances_Å": {"Rh–C": [2.231, 2.231, 2.231, 2.231, 2.231]}, "sum_of_those_bonds'_orders": 1.58, "ligand's_intrinsic_charge_e": -0.48}], "centre's_charge_e": {"intrinsic": 0.48, "Bader": 0.31}, "centre's_intrinsic_spin_population": 1.43, "dipole_moment_D": 1.48, "highest_filled_level_eV": -4.95, "orbital_gap_eV": 3.0, "zero_point_energy_kJ_per_mol": 216.9, "entropy_at_298_K_J_per_mol_K": 313, "strongest_harmonic_infrared_bands_[cm⁻¹,km/mol]": [[231, 10], [787, 114], [1016, 49], [3256, 4], [3269, 3]], "atoms_Å": "Rh 0.000 0.000 0.000; C 1.213 1.382 -1.263; C -0.164 1.573 -1.573; C -0.820 2.037 -0.397; C 0.151 2.132 0.640; C 1.408 1.728 0.105; H 1.980 1.065 -1.952; H -0.623 1.426 -2.539; H -1.863 2.302 -0.316; H -0.027 2.482 1.645; H 2.348 1.718 0.634"}}, {"species": "cod", "name": "1,5-cyclooctadiene", "formula": "C8H12", "smiles": "C1=C\\CC/C=C\\CC/1", "spin": "singlet"}], "notes_on_the_results": {"doubts": ["ωB97M-V's reaction energy is 55 kJ/mol below CCSD(T)'s 396 (both electronic), so the main value is unsure."]}, "run_times": ["search over shapes, conformers and spins, with the learned potential OrbMol-v2, 3 runs (11 to 31 atoms): 30 to 250 s each on 4 vCPUs (AMD EPYC).", "PBE0-D3(BJ) relaxations and vibrations, in the DFT code (31 atoms): 499 s on 16 vCPUs (AMD EPYC).", "single points in four functionals, with PBE0's charges and bond orders, in the DFT code (31 atoms): 318 s on 16 vCPUs (AMD EPYC).", "PBE0-D3(BJ) relaxations and vibrations, in the DFT code (11 atoms): 652 s on 4 vCPUs (AMD EPYC).", "single points in four functionals, with PBE0's charges and bond orders, in the DFT code, 2 runs (11 atoms): 249 to 598 s each on 4 vCPUs (AMD EPYC).", "PBE0-D3(BJ) relaxations and vibrations, in the DFT code (20 atoms): 44 s on 8 vCPUs (AMD EPYC).", "single points in four functionals, with PBE0's charges and bond orders, in the DFT code (20 atoms): 51 s on 8 vCPUs (AMD EPYC).", "PBE0 single points without and with spin–orbit coupling, in the DFT code (31 atoms): 21 s on 16 vCPUs (AMD EPYC).", "CCSD(T) in a triple-zeta basis, and MP2 in a quadruple-zeta one, in the DFT code (31 atoms): 109 s on one H200.", "PBE0 single points without and with spin–orbit coupling, in the DFT code (11 atoms): 105 s on 4 vCPUs (AMD EPYC).", "CCSD(T) in a triple-zeta basis, and MP2 in a quadruple-zeta one, in the DFT code, 2 runs (11 to 20 atoms): 336 to 581 s each on 16 vCPUs (AMD EPYC).", "PBE0 single points without and with spin–orbit coupling, in the DFT code (20 atoms): 7 s on 8 vCPUs (AMD EPYC).", "PBE0-D3(BJ) single points of the two unrelaxed fragments, in the DFT code (11 atoms): 12 s on 8 vCPUs (AMD EPYC)."]}